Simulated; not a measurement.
{"formula": "SrMo6S8", "space_group": "R-3", "property": "plasma frequency and Fermi velocity", "method": {"name": "r²SCAN", "program": "The DFT code and BoltzTraP2 26.3.1", "known_error": "In our tests on 28 metals, its plasma frequencies missed the measured ones by 13% in the median and were mostly too high, most of all in the magnets Fe and FeSn, at 1.7 and 2.6 times the measured."}, "notes": ["BoltzTraP2 interpolated the bands from 342 irreducible k-points. The sums over the Fermi surface are at 300 K, without spin–orbit coupling. The plasma frequency is Drude's, unscreened. All electrons are taken to have one mean free path λ, which isn't calculated. Correlations that make electrons heavier are left out.", "These are the figures of the magnetic order that is given, and can change much with that order."], "caution": "The crystal's structure or ground state is in some doubt; see the notes after the results.", "structure": {"cell": {"a": 9.314, "c": 11.623}, "sites": [["Sr", "3a", 0, 0, 0], ["Mo", "18f", 0.0133, 0.1704, 0.4052], ["S", "6c", 0, 0, 0.2467], ["S", "18f", 0.0115, 0.3768, 0.2517]], "relaxed_in": "r²SCAN", "starting_structure": "a measured one from the Crystallography Open Database"}, "values": {"plasma_frequency_eV": 0.95, "rms_fermi_velocity_1e5_m_per_s": 1.43, "resistivity_times_mean_free_path_1e-16_ohm_m2": 87.6, "lowest_plasma_frequency_eV": 0.89, "highest_plasma_frequency_eV": 1.06, "resistivity_times_mean_free_path_along_best_axis_1e-16_ohm_m2": 75.3, "resistivity_times_mean_free_path_along_worst_axis_1e-16_ohm_m2": 95.4, "spin_polarisation_of_current_percent": -17}, "ground_state": {"method": "r²SCAN", "program": "dft", "energy_above_hull_meV_per_atom": 0, "magnetic_order": "ferromagnetic"}, "notes_on_the_results": {"notes": ["The plasma frequency is 0.89 eV in the ab plane and 1.06 along c, with a root mean square of 0.95.", "The resistivity times λ is 95.4 × 10⁻¹⁶ Ω m² in the ab plane and 75.3 along c, with a harmonic mean of 87.6.", "The mean plasma frequency is 0.61 eV for the majority spin and 0.73 eV for the minority spin, which add in squares. In these sums the two spins have 0.13 and 0.20 states per eV and atom, with root-mean-square velocities of 1.44 and 1.42 × 10⁵ m/s. With one relaxation time, the current's spin polarisation is 17%, in favour of the minority spin.", "The remaining notes are on the crystal's structure and ground state.", "DFT often gives a metal weak moments that the real one lacks, so this one's may not be real.", "The ground state's Fermi level lies about 0.4 eV below a gap of about 1.2 eV, with 2 holes between them for every 15 atoms."]}, "run_times": {"this_property": ["r²SCAN single point with band energies, 5 runs (15 atoms, 324 k-points, spin-polarised): from 27 s (bands at 46 k-points) to 94 s (bands at 320 k-points) on 16 vCPUs (AMD EPYC), summing to 4.5 min.", "BoltzTraP2, band interpolation and Boltzmann transport, 3 runs (15 atoms, 9 bands): from 3 s (46 irreducible k-points) to 4 s (342 irreducible k-points) on 4 vCPUs (Intel Xeon), summing to 10 s.", "Together these used 73 vCPU-minutes."]}}